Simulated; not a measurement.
{"formula": "LaAs3", "space_group": "C2/m", "property": "electric field gradients and quadrupole couplings", "method": {"name": "r²SCAN", "program": "dft", "known_error": "In our tests on 74 crystals, 83 quadrupole couplings of various elements lay typically 10% from the measured ones, and within 25% four times in five, though small ones can be far off."}, "notes": ["The gradients are for atoms at rest. Vzz is the tensor's principal value of largest size. A coupling is the size of eQVzz/h, for the isotope's tabulated quadrupole moment Q (Stone, IAEA, INDC(NDS)-0833, 2021). A site's number counts its element's sites in the structure's order."], "caution": "Some of these results are doubtful; see the notes after them.", "values": {"sites": {"La": {"Vzz_1e21_V_per_m2": -3.38, "asymmetry": 0.76, "isotope": "139La", "quadrupole_coupling_size_MHz": 16.9, "highest_NQR_line_MHz": 3.39}, "As1": {"Vzz_1e21_V_per_m2": -17.2, "asymmetry": 0.29, "Vzz_axis": "at 70° to its shortest bond (to As)", "isotope": "75As", "quadrupole_coupling_size_MHz": 129, "highest_NQR_line_MHz": 65.6}, "As2": {"Vzz_1e21_V_per_m2": -26.1, "asymmetry": 0.32, "Vzz_axis": "at 86° to its shortest bond (to As)", "isotope": "75As", "quadrupole_coupling_size_MHz": 196, "highest_NQR_line_MHz": 99.6}}}, "structure": {"cell": {"a": 9.477, "b": 7.643, "c": 5.586, "beta": 110.27}, "sites": [["La", "4i", 0.1697, 0, 0.3257], ["As", "4i", 0.4956, 0, 0.7743], ["As", "8j", 0.1309, 0.2129, 0.7876]], "relaxed_in": "r²SCAN", "starting_structure": "a calculated one from the Alexandria database"}, "ground_state": {"method": "r²SCAN", "program": "dft", "energy_above_hull_meV_per_atom": 92, "magnetic_order": "none"}, "notes_on_the_results": {"notes": ["By Löwdin's projections, As1's p orbital along the axis of Vzz holds 1.27 electrons, and the two across it 0.99 each on average; As2's p orbital along the axis of Vzz holds 1.42 electrons, and the two across it 1.04 each on average. These counts move charge from anions to cations, so they compare only between sites with like neighbours, and to about 0.03 electron. They can explain a change of tens of percent in a gradient, but no smaller one.", "At La, a coarser mesh of k-points may change the gradient by up to a quarter, or by 0.04 × 10²¹ V/m² where it is small."]}, "run_times": {"this_property": ["r²SCAN single point with electric field gradients, 2 runs (8 atoms): 12 s (1,053 k-points) and 20 s (2,156 k-points) on 16 vCPUs (AMD EPYC).", "r²SCAN single point (8 atoms, 490 k-points): 11 s on 16 vCPUs (AMD EPYC).", "Together these used 11 vCPU-minutes."]}}